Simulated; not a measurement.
{"formula": "BaP2O6", "space_group": "P2_1/c", "property": "electric field gradients and quadrupole couplings", "method": {"name": "r²SCAN", "program": "dft", "known_error": "In our tests on 74 crystals, 83 quadrupole couplings of various elements lay typically 10% from the measured ones, and within 25% four times in five, though small ones can be far off."}, "notes": ["The gradients are for atoms at rest. Vzz is the tensor's principal value of largest size. A coupling is the size of eQVzz/h, for the isotope's tabulated quadrupole moment Q (Stone, IAEA, INDC(NDS)-0833, 2021). A site's number counts its element's sites in the structure's order.", "The remaining notes are on the crystal's structure and ground state.", "The gap in r²SCAN is typically 20 to 30% too narrow, by our tests."], "caution": "Some of these results are doubtful; see the notes after them.", "structure": {"cell": {"a": 7.539, "b": 6.932, "c": 11.783, "beta": 124.72}, "sites": [["Ba", "4e", 0.1805, 0.0967, 0.3236], ["P", "4e", 0.2069, 0.7045, 0.5781], ["P", "4e", 0.4565, 0.6068, 0.3363], ["O", "4e", 0.0648, 0.6836, 0.6281], ["O", "4e", 0.1134, 0.7255, 0.9357], ["O", "4e", 0.2901, 0.0302, 0.8174], ["O", "4e", 0.3171, 0.0029, 0.1021], ["O", "4e", 0.4069, 0.6591, 0.1849], ["O", "4e", 0.4985, 0.7087, 0.9128]], "relaxed_in": "r²SCAN", "starting_structure": "a measured one from the Crystallography Open Database"}, "values": {"sites": {"Ba": {"Vzz_1e21_V_per_m2": -8.74, "asymmetry": 0.89, "isotope": "137Ba", "quadrupole_coupling_size_MHz": 49.9, "highest_NQR_line_MHz": 28.0}, "P1": {"Vzz_1e21_V_per_m2": -7.71, "asymmetry": 0.67}, "P2": {"Vzz_1e21_V_per_m2": -8.3, "asymmetry": 0.49}, "O1": {"Vzz_1e21_V_per_m2": 8.2, "asymmetry": 0.13, "Vzz_axis": "towards a neighbouring P", "isotope": "17O", "quadrupole_coupling_size_MHz": 5.07, "highest_NQR_line_MHz": 1.52}, "O2": {"Vzz_1e21_V_per_m2": 8.22, "asymmetry": 0.22, "Vzz_axis": "towards a neighbouring P", "isotope": "17O", "quadrupole_coupling_size_MHz": 5.09, "highest_NQR_line_MHz": 1.51}, "O3": {"Vzz_1e21_V_per_m2": 8.29, "asymmetry": 0.21, "Vzz_axis": "towards a neighbouring P", "isotope": "17O", "quadrupole_coupling_size_MHz": 5.13, "highest_NQR_line_MHz": 1.53}, "O4": {"Vzz_1e21_V_per_m2": 14.4, "asymmetry": 0.23, "Vzz_axis": "at 19° to its shortest bond (to P)", "isotope": "17O", "quadrupole_coupling_size_MHz": 8.9, "highest_NQR_line_MHz": 2.64}, "O5": {"Vzz_1e21_V_per_m2": 12.2, "asymmetry": 0.66, "Vzz_axis": "at 31° to its shortest bond (to P)", "isotope": "17O", "quadrupole_coupling_size_MHz": 7.58, "highest_NQR_line_MHz": 2.12}, "O6": {"Vzz_1e21_V_per_m2": 8.58, "asymmetry": 0.26, "Vzz_axis": "towards a neighbouring P", "isotope": "17O", "quadrupole_coupling_size_MHz": 5.31, "highest_NQR_line_MHz": 1.57}}}, "ground_state": {"method": "r²SCAN", "program": "dft", "energy_above_hull_meV_per_atom": 0, "magnetic_order": "none"}, "notes_on_the_results": {"notes": ["By Löwdin's projections, O4's p orbital along the axis of Vzz holds 1.48 electrons, and the two across it 1.82 each on average; O5's p orbital along the axis of Vzz holds 1.48 electrons, and the two across it 1.79 each on average; O6's p orbital along the axis of Vzz holds 1.55 electrons, and the two across it 1.76 each on average. These counts move charge from anions to cations, so they compare only between sites with like neighbours, and to about 0.03 electron. In our tests such counts followed large changes of a gradient, but not always those of about 10%.", "Where the asymmetry is near 1, Vzz's sign and axis say little."]}, "run_times": {"this_property": ["r²SCAN single point with electric field gradients (36 atoms, 72 k-points): 10 s on 16 vCPUs (AMD EPYC).", "r²SCAN single point (36 atoms, 72 k-points): 26 s on 16 vCPUs (AMD EPYC).", "Together these used 9.6 vCPU-minutes."]}}